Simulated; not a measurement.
{"formula": "Sr2GaTiO6", "space_group": "Fm-3m", "property": "optical response and colour of a metal", "method": {"name": "r²SCAN", "program": "dft", "known_error": "In our tests on 21 metals, its reflectance near 633 nm missed the measured one by 4 percentage points in the median, but by 19 to 28 in copper, TiN and AuAl₂, and in an earlier test by 38 in VN."}, "notes": ["The spectrum is that of independent particles, without local fields or spin–orbit coupling. The free electrons' damping isn't calculated, but taken as 0.1 eV. The transitions between bands are smeared by 0.1 eV, and their lifetimes, which would smooth peaks and dips, are left out.", "A reflectance is a flat surface's at normal incidence, and the colour is that of its mirror reflection in daylight. They and ε are means over polarisations. The film is free-standing and has that mean ε, and the sunlight is AM1.5G. The sphere is far smaller than the wavelength, and a value for a range is a mean over photon energy.", "These are the figures of the magnetic order that is given, and can change much with that order. The plasma energy and colour can be far off if the moments are false.", "The lowest plasmon is taken as the first energy at which ε₁ rises through zero with an ε₂ under 2, or under 5 if that zero is sharp. The strongest peak of energy loss can lie far higher.", "The remaining notes are on the crystal's structure and ground state.", "r²SCAN can give a metal moments that are too large, or that the real one lacks, and can choose the wrong order."], "caution": "The crystal's structure or ground state is in some doubt; see the notes after the results.", "values": {"unscreened_plasma_energy_of_free_electrons_eV": 2.1, "lowest_plasmon_eV": 1.27, "interband_onset_eV": null, "width_of_clear_window_above_plasmon_eV": 2.73, "reflectance_percent": {"450 nm": 11, "550 nm": 7, "633 nm": 5, "650 nm": 5}, "permittivity_at_633_nm": {"ε1": 2.5, "ε2": 0.41}, "interband_ε2": {"0.5 eV": 7.1, "0.75 eV": 1.9, "1 eV": 0.74, "1.25 eV": 0.41, "1.5 eV": 0.3, "2 eV": 0.31, "3 eV": 0.07, "5 eV": 3.0}, "colour_CIELAB": {"L*": 33, "a*": -2, "b*": -10, "C*": 11}, "sunlight_absorbed_by_an_opaque_piece_percent": 77, "daylight_through_a_10_nm_film_percent": 96, "absorption_of_a_small_sphere_in_water_um2_per_um3": {"400 to 700 nm": 1.2, "700 to 1350 nm": 16}, "mean_interband_ε2_from_800_to_2500_nm": 1.4}, "structure": {"cell": {"a": 7.812}, "sites": [["Sr", "8c", 0.25, 0.25, 0.25], ["Ga", "4a", 0, 0, 0], ["Ti", "4b", 0.5, 0.5, 0.5], ["O", "24e", 0.2511, 0, 0]], "relaxed_in": "r²SCAN", "starting_structure": "a calculated one from the Alexandria database"}, "ground_state": {"method": "r²SCAN", "program": "dft", "energy_above_hull_meV_per_atom": 69, "magnetic_order": "ferromagnetic", "kind_of_order_is_decided_in_this_method": false}, "notes_on_the_results": {"notes": ["With the transitions between bands, the lowest plasmon lies at 1.27 eV, where the mean ε₁ rises through zero and ε₂, with the free electrons' part, is 0.62.", "Up to 8 eV, the mean ε₂ of the transitions between bands has local peaks of 0.51 at 1.8 eV and 4.5 at 4.6 eV. It is already over 1 at 0.3 eV, the lowest energy that is looked at, so no onset is given. But it falls under 1 higher up. Counting only energies below 5 eV, it stays there longest from 0.91 eV, and that stretch ends at 4.00 eV. It stays under 1 from the plasmon up to 4.00 eV, which is a clear window of 2.73 eV.", "Between 0.5 and 5 eV, a small sphere of it in water absorbs with its most prominent peak at 0.97 eV, where its cross-section for each volume is 78 μm² per μm³ and ε is −3.3 + 1.3i. The sphere's plasmon needs ε₁ near −3.5 and a small ε₂.", "The remaining notes are on the crystal's structure and ground state.", "The magnetic order is undecided, since the lowest states are too close to rank with confidence.", "The crystal's carriers and moments are those of holes in its anions' p bands. A functional without exact exchange spreads such holes too far, and so can a hybrid on the same symmetric structure. A real crystal would probably trap them, on single anions or in bonds between two, and not be a magnetic metal."]}, "run_times": {"this_property": ["r²SCAN single point with independent-particle optics (10 atoms, 9×9×9 k-mesh, 95 bands, k·p interpolation between the k-points, spin-polarised): 44 s on 4 vCPUs (Intel Xeon)."]}}